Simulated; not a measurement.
{"formula": "Pd2Pt3Au", "space_group": "C2/m", "property": "electric field gradients and quadrupole couplings", "method": {"name": "r²SCAN", "program": "our DFT code", "known_error": "These runs use's own PAW data, which differ from the ground state's."}, "notes": ["The gradients are for atoms at rest. Vzz is the tensor's principal value of largest size. A coupling is the size of eQVzz/h, for the isotope's tabulated quadrupole moment Q (Stone, IAEA, INDC(NDS)-0833, 2021). A site's number counts its element's sites in the structure's order.", "Spin–orbit coupling is left out, which can move the gradients at and beside Pt and Au. In our tests it moved some heavy elements' by next to nothing, and Bi's in Bi₂Se₃ by over half."], "caution": "Some of these results are doubtful; see the notes after them.", "structure": {"cell": {"a": 11.888, "b": 3.949, "c": 8.855, "beta": 116.53}, "sites": [["Pd", "4i", 0.041, 0, 0.3699], ["Pd", "4i", 0.2926, 0, 0.628], ["Pt", "4i", 0.124, 0, 0.1229], ["Pt", "4i", 0.2089, 0, 0.8767], ["Pt", "4i", 0.4577, 0, 0.123], ["Au", "4i", 0.3745, 0, 0.3783]], "relaxed_in": "r²SCAN", "starting_structure": "a calculated one from the Alexandria database"}, "values": {"sites": {"Pd1": {"Vzz_1e21_V_per_m2": 2.5, "asymmetry": 0.21, "isotope": "105Pd", "quadrupole_coupling_size_MHz": 39.9, "highest_NQR_line_MHz": 11.9}, "Pd2": {"Vzz_1e21_V_per_m2": 2.54, "asymmetry": 0.41, "isotope": "105Pd", "quadrupole_coupling_size_MHz": 40.6, "highest_NQR_line_MHz": 11.8}, "Pt1": {"Vzz_1e21_V_per_m2": -2.63, "asymmetry": 0.05}, "Pt2": {"Vzz_1e21_V_per_m2": 3.73, "asymmetry": 0.11}, "Pt3": {"Vzz_1e21_V_per_m2": -2.57, "asymmetry": 0.28}, "Au": {"Vzz_1e21_V_per_m2": 1.12, "asymmetry": 0.46, "Vzz_axis": "at 33° to its shortest bond (to Pd)", "isotope": "197Au", "quadrupole_coupling_size_MHz": 14.9, "highest_NQR_line_MHz": 7.69}}}, "ground_state": {"method": "r²SCAN", "program": "our DFT code", "energy_above_hull_meV_per_atom": 44, "magnetic_order": "none"}, "notes_on_the_results": {"notes": ["At Au, a coarser mesh of k-points changes the gradient by 9%.", "By Löwdin's projections in our DFT code, Au's d orbitals hold 9.69 electrons, and dxy + dx²−y² − (dxz + dyz)/2 − dz² is +0.02, with z along the axis of Vzz. These counts move charge from anions to cations, so they compare only between sites with like neighbours, and to about 0.03 electron. A positive imbalance makes Vzz more positive, but uneven p orbitals, which aren't counted, often outweigh it.", "The gradient at Pd1, Pd2, Pt1, Pt2 and Pt3 is what is left of large parts that cancel. In our repeats of gradients over 0.3 × 10²¹ V/m² that passed our other checks, our DFT code's and VASP's sizes differed by over a quarter at 3 of 36 sites of Pd.", "The gradient at Au is less sure than the known error says. Those of linear gold(I) were 11 to 38% too small, and those of square-planar gold(III) up to 1.9 mm/s off, most of all where the measured one is near zero.", "At Pd1, Pd2, Pt1, Pt2 and Pt3, a coarser mesh of k-points may change the gradient by up to a quarter, or by 0.04 × 10²¹ V/m² where it is small.", "We haven't compared a gradient at Pt1, Pt2 and Pt3 with measurement, so the known error doesn't cover it."]}, "run_times": {"this_property": ["Our DFT code, r²SCAN single point with electric field gradients (12 atoms, 1,152 k-points): 38 s on 16 vCPUs (Intel Xeon).", "Our DFT code, r²SCAN single point with electric field gradients on a coarser k-mesh as a check (12 atoms, 525 k-points): 99 s on 4 vCPUs (Intel Xeon).", "Our DFT code, r²SCAN single point (12 atoms, 525 k-points): 53 s on 16 vCPUs (Intel Xeon).", "Together these used 31 vCPU-minutes."]}}